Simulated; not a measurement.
{"formula": "Cr2Fe3Ge2", "space_group": "R3m", "property": "relaxed structure and formation energy", "method": {"name": "r²SCAN", "program": "dft", "known_error": "On magnetic metals in our tests, it missed measured formation enthalpies by 0.08 eV per atom and volumes by 2% on average. Its competing phases and elements may have used any of our builds. Put on one zero, their energies agreed within 0.13 meV per atom in nine of ten, but about one magnetic run in fifty ended in another state."}, "notes": ["A learned potential took the relaxation's first steps, and DFT finished it. No distortion of lower symmetry was looked for, except any that an order of spins or orbitals brings, so the crystal may be unstable against one.", "The hull is built from a list of measured and predicted phases of these elements, in the same method. Most of those were relaxed by a learned potential and then loosely by DFT, which in a few left the potential's cell as it was.", "In our tests the cohesive energies of 22 transition metals missed by 0.4 eV per atom on average, and a compound carries its elements' errors in proportion.", "The states at the Fermi level are averaged over about 0.1 eV.", "A label such as Cr1 counts that element's sites, in the structure's order.", "Our list of phases has no other structure of this formula, so none was compared.", "r²SCAN puts the magnetic metals Cr, Fe and Co too low in energy beside many of their compounds, so one that has been made can seem unstable, most of all where that element is among its competing phases. In our tests, the formation energies of CoSb, Co₂P, Zr₂Co, HfCo₂, FeGe, FeSi and Cr₃Si lay about 0.1 to 0.2 eV per atom above measured ones, but those of Pt's alloys with Cr or Fe (CrPt₃, FePt, FePt₃ and Fe₃Pt) lay about as far below.", "r²SCAN can give a metal moments that are too large, or that the real one lacks, and can choose the wrong order."], "caution": "Some of these results are doubtful; see the notes after them.", "values": {"formation_energy_eV_per_atom": 0.036, "energy_above_hull_meV_per_atom": 83, "cohesive_energy_eV_per_atom": 4.07, "band_gap_eV": 0.0, "states_at_fermi_level_per_eV_per_atom": 0.32, "unenhanced_sommerfeld_coefficient_mJ_per_K2_per_mol_of_atoms": 0.75, "density_g_per_cm3": 7.41, "volume_Å3_per_atom": 13.34, "magnetic_order": "ferrimagnetic", "kind_of_order_is_decided_in_this_method": false, "net_moment_μB_per_formula_unit": 7.88, "dimensions_of_bonding": 3, "is_polar": true, "nearest_neighbours_Å": {"Fe–Ge": 2.42, "Cr–Fe": 2.46, "Fe–Fe": 2.52, "Cr–Ge": 2.53}, "neighbours": {"Cr1": "6 Ge (3 at 2.62 and 3 at 2.69 Å), 5 Fe (1 at 2.70, 1 at 2.72 and 3 at 2.99 Å) and 3 Cr at 3.11 Å", "Cr2": "7 Fe (3 at 2.46, 1 at 2.58 and 3 at 2.92 Å), 3 Ge at 2.53 Å and 3 Cr at 3.11 Å", "Fe1": "4 Ge (1 at 2.43 and 3 at 2.84 Å), 4 Cr (3 at 2.46 and 1 at 2.72 Å) and 3 Fe at 2.57 Å", "Fe2": "4 Ge (3 at 2.42 and 1 at 2.97 Å), 3 Fe at 2.52 Å and 4 Cr (1 at 2.58 and 3 at 2.99 Å)", "Fe3": "6 Fe (3 at 2.52 and 3 at 2.57 Å), 4 Ge (1 at 2.61 and 3 at 2.75 Å) and 4 Cr (1 at 2.70 and 3 at 2.92 Å)", "Ge1": "7 Fe (3 at 2.42, 1 at 2.43 and 3 at 2.75 Å) and 3 Cr at 2.69 Å", "Ge2": "6 Cr (3 at 2.53 and 3 at 2.62 Å) and 5 Fe (1 at 2.61, 3 at 2.84 and 1 at 2.97 Å)"}, "shortest_distances_of_other_pairs_Å": {"Ge–Ge": 3.39}, "lowest_mixture_of_other_formulas": [{"formula": "Fe3Ge", "space_group": "Pm-3m", "share_of_atoms": 0.571, "formation_energy_eV_per_atom": -0.075, "structure_is_from": "the Materials Project"}, {"formula": "Cr5Ge3", "space_group": "I4/mcm", "share_of_atoms": 0.381, "formation_energy_eV_per_atom": -0.012, "structure_is_from": "the Materials Project"}, {"formula": "Cr", "share_of_atoms": 0.048}], "energy_above_that_mixture_meV_per_atom": 83}, "structure": {"cell": {"a": 4.092, "c": 19.329}, "sites": [["Cr", "3a", 0, 0, 0], ["Cr", "3a", 0, 0, 0.4382], ["Fe", "3a", 0, 0, 0.1406], ["Fe", "3a", 0, 0, 0.5716], ["Fe", "3a", 0, 0, 0.8602], ["Ge", "3a", 0, 0, 0.2665], ["Ge", "3a", 0, 0, 0.7252]], "relaxed_in": "r²SCAN", "before_relaxation": {"source": "a calculated one from the Open Quantum Materials Database", "space_group": "R3m", "cell": {"a": 3.959, "c": 19.201}, "sites": [["Cr", "3a", 0, 0, 0], ["Cr", "3a", 0, 0, 0.4863], ["Fe", "3a", 0, 0, 0.1213], ["Fe", "3a", 0, 0, 0.615], ["Fe", "3a", 0, 0, 0.8692], ["Ge", "3a", 0, 0, 0.2514], ["Ge", "3a", 0, 0, 0.7391]]}}, "notes_on_the_results": {"notes": ["The crystal's relaxation moved far from the starting structure.", "The formation energy is relative to antiferromagnetic bcc Cr, ferromagnetic bcc Fe and diamond Ge.", "The magnetic order is undecided, since the lowest states are too close to rank with confidence."]}, "run_times": {"relaxation_and_ground_state": ["The learned potential PET-OMat, first guess at the structure, which DFT may not use (7 atoms): 11 s on 4 vCPUs (AMD EPYC).", "r²SCAN single point, 2 runs (7 atoms, spin-polarised): 57 s (338 k-points, light settings) and 2.0 min (108 k-points) on 4 vCPUs (AMD EPYC).", "r²SCAN relaxation, 8 runs (spin-polarised): from 14 s (7 atoms, 500 k-points, 6 steps) to 49 s (14 atoms, 224 k-points, 9 steps) on 16 vCPUs (AMD EPYC), summing to 3.6 min.", "r²SCAN single point, 41 runs: from 9 s (7 atoms, 392 k-points, light settings) to 44 s (7 atoms, 864 k-points, spin-polarised) on 4 vCPUs (AMD EPYC), summing to 13 min.", "r²SCAN single point, 17 runs (14 atoms, spin-polarised): from 8 s to 24 s (both of those: 196 k-points, light settings) on 16 vCPUs (AMD EPYC), summing to 4.2 min.", "r²SCAN single point with band energies (7 atoms, 864 k-points, bands at 264 k-points, spin-polarised): 24 s on 16 vCPUs (AMD EPYC).", "r²SCAN single point with band energies (7 atoms, 864 k-points, bands at 20 k-points, spin-polarised): 28 s on 4 vCPUs (AMD EPYC).", "Together these used 3.3 vCPU-hours."]}}